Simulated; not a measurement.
{"formula": "C12H9Cl3INO", "space_group": "P-1", "property": "band gap", "method": {"name": "HSE06, without phonons or spin–orbit coupling, but for the values that name the coupling", "program": "dft", "known_error": "In our tests on crystals of molecules or rare-gas atoms, HSE06's gap was 2 to 4.6 eV narrower than our G₀W₀'s and 3.8 narrower than one measured band gap, though 0.3 above one edge of absorption."}, "notes": ["The change that spin–orbit coupling makes to the gap is from HSE06 made self-consistent with it.", "Coordinates of k are in the reciprocal axes of the conventional cell."], "values": {"band_gap_eV": 4.15, "gap_type": "indirect", "valence_top_at": "zone-boundary point k = (0, 0, 0.5)", "conduction_bottom_at": "zone-boundary point k = (0.5, 0.5, 0.5)", "least_direct_gap_eV": 4.18, "least_direct_gap_at": "zone-boundary point k = (0, 0, 0.5)", "band_gap_with_spin_orbit_eV": 4.11, "least_direct_gap_with_spin_orbit_eV": 4.15}, "structure": {"cell": {"a": 6.952, "b": 9.24, "c": 11.354, "alpha": 84.3, "beta": 79.21, "gamma": 77.04}, "sites": [["C", "2i", 0.045, 0.0975, 0.23], ["C", "2i", 0.0581, 0.7545, 0.944], ["C", "2i", 0.0672, 0.2114, 0.1414], ["C", "2i", 0.1015, 0.9842, 0.7694], ["C", "2i", 0.1414, 0.582, 0.5995], ["C", "2i", 0.145, 0.6579, 0.487], ["C", "2i", 0.2043, 0.8359, 0.9415], ["C", "2i", 0.2253, 0.9517, 0.8554], ["C", "2i", 0.2386, 0.4342, 0.6083], ["C", "2i", 0.248, 0.585, 0.3848], ["C", "2i", 0.3429, 0.3585, 0.5074], ["C", "2i", 0.3456, 0.4376, 0.3957], ["H", "2i", 0.0265, 0.1596, 0.4491], ["H", "2i", 0.0417, 0.6643, 0.0113], ["H", "2i", 0.0646, 0.6366, 0.6803], ["H", "2i", 0.1184, 0.0734, 0.7013], ["H", "2i", 0.1826, 0.2741, 0.139], ["H", "2i", 0.1772, 0.9641, 0.3587], ["H", "2i", 0.2497, 0.6431, 0.2971], ["H", "2i", 0.2944, 0.1011, 0.2989], ["H", "2i", 0.3382, 1.0162, 0.8545], ["O", "2i", 0.0512, 0.8009, 0.4725], ["N", "2i", 0.1604, 0.0706, 0.3225], ["I", "2i", 0.4032, 0.776, 0.0651], ["Cl", "2i", 0.2246, 0.3441, 0.7494], ["Cl", "2i", 0.462, 0.1746, 0.5196], ["Cl", "2i", 0.4717, 0.3511, 0.267]], "relaxed_in": "r²SCAN+rVV10", "starting_structure": "a measured one from the Crystallography Open Database"}, "ground_state": {"method": "r²SCAN+rVV10", "program": "dft", "energy_above_hull_meV_per_atom": 273, "band_gap_eV": 3.36, "band_gap_with_spin_orbit_eV": 3.34, "magnetic_order": "none"}, "run_times": {"this_property": ["HSE06 single point with band energies, 2 runs (54 atoms): 42 s (12 k-points, bands at 6 k-points) and 57 s (8 k-points, bands at 3 k-points) on 32 vCPUs (Intel Xeon).", "HSE06+SOC single point with band energies (54 atoms, 8 k-points, bands at 3 k-points): 6.0 min on 32 vCPUs (Intel Xeon).", "Together these used 4.1 vCPU-hours."]}}